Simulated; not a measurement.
{"formula": "SiN2", "space_group": "Pa-3", "property": "lattice thermal conductivity", "of": {"temperature_K": 600}, "method": {"name": "the phonons' Boltzmann equation with three-phonon, four-phonon and isotope scattering, and wave-like tunnelling between branches, on forces from r²SCAN", "program": "Our DFT code, phono3py 4.13 and FourPhonon 1.3, with our own scripts for the force constants", "known_error": "In our test of r²SCAN near 300 K on 44 crystals that are bonded in three dimensions, it lay typically 13% above single crystals' measured values and 50% above polycrystals', and one in ten was off by a factor of 2."}, "notes": ["The conductivity is a mean over directions, for the perfect lattice as it is at 0 K, whether or not that survives to this temperature.", "The force constants were fitted to the forces in 62 randomly displaced supercells, with Born charges found by perturbation theory in our DFT code with r²SCAN.", "The strongest bonds set the cubic forces' share, which says little of a loosely held atom.", "The carriers' medians are weighted by the heat that each mode carries, and that of the free path needn't be the product of the other two. These medians follow whichever modes still carry the heat, so more scattering can raise them.", "Branches are counted from the lowest at each wavevector.", "The phonons' mesh has 729 wavevectors, and a listed mode's share of the heat is that of all its equivalent wavevectors together. The modes nearest Γ also stand for the longer waves that the mesh misses, so their shares, and those of the lowest frequencies, depend on the mesh.", "Tunnelling between branches is in the conductivity, and is left out of the shares of the heat and of the medians. Tunnelling isn't calculated again for any figure in grains, with one isotope or without four-phonon scattering.", "The grains' walls are taken to scatter every phonon.", "Wavevectors q are in the reciprocal axes of the conventional cell.", "The remaining notes are on the crystal's structure and ground state.", "The gap in r²SCAN is typically 20 to 30% too narrow, by our tests."], "values": {"conductivity_W_per_m_K": 89, "isotopically_pure_conductivity_W_per_m_K": 92, "conductivity_in_100_nm_grains_W_per_m_K": 54, "lattice_thermal_diffusivity_mm2_per_s": 19, "isochoric_heat_capacity_MJ_per_m3_K": 4.56, "heat_carriers": {"median_free_path_nm": 41, "median_speed_km_per_s": 8.1, "median_lifetime_ps": 5.3, "percent_of_heat_capacity_that_carries_half_the_heat": 2.7}, "frequency_below_which_heat_is_carried_cm-1": {"50%": 313, "90%": 601}, "percent_of_heat_by_frequency_cm-1": {"0 to 100": 11, "100 to 200": 19, "200 to 300": 18, "300 to 400": 18, "400 to 500": 11, "500 to 600": 13, "600 to 700": 8, "over 700": 2}, "percent_of_heat_by_branch": {"1": 17, "2": 29, "3": 18, "4": 3, "5": 2, "6": 1, "7 to 36": 31}, "modes_that_carry_the_most_heat": [{"branch": 1, "at": "q = (1/9, 0, 0)", "equivalent_wavevectors": 6, "frequency_cm-1": 81, "speed_km_per_s": 9.5, "lifetime_ps": 77, "percent_of_heat": 5.7}, {"branch": 2, "at": "q = (1/9, 0, 0)", "equivalent_wavevectors": 6, "frequency_cm-1": 81, "speed_km_per_s": 9.5, "lifetime_ps": 76, "percent_of_heat": 5.7}, {"branch": 2, "at": "q = (1/9, 1/9, 0)", "equivalent_wavevectors": 12, "frequency_cm-1": 114, "speed_km_per_s": 9.5, "lifetime_ps": 41, "percent_of_heat": 5.1}, {"branch": 3, "at": "q = (1/9, 1/9, 0)", "equivalent_wavevectors": 12, "frequency_cm-1": 166, "speed_km_per_s": 14, "lifetime_ps": 11, "percent_of_heat": 2.8}, {"branch": 3, "at": "q = (2/9, 1/9, 1/9)", "equivalent_wavevectors": 24, "frequency_cm-1": 283, "speed_km_per_s": 13, "lifetime_ps": 6.7, "percent_of_heat": 2.4}, {"branch": 3, "at": "q = (1/9, 0, 0)", "equivalent_wavevectors": 6, "frequency_cm-1": 113, "speed_km_per_s": 13, "lifetime_ps": 14, "percent_of_heat": 2.1}, {"branch": 3, "at": "q = (2/9, 2/9, 1/9)", "equivalent_wavevectors": 24, "frequency_cm-1": 343, "speed_km_per_s": 12, "lifetime_ps": 6.2, "percent_of_heat": 1.8}, {"branch": 3, "at": "q = (1/9, 1/9, 1/9)", "equivalent_wavevectors": 8, "frequency_cm-1": 207, "speed_km_per_s": 14, "lifetime_ps": 11, "percent_of_heat": 1.7}], "heat_capacity_weighted_anharmonic_linewidth_percent_of_frequency": 0.51, "cubic_forces_at_classical_thermal_displacements_percent_of_harmonic": 11, "four_phonon_percent_of_heat_carrying_phonons_scattering": 8, "tunnelling_percent_of_conductivity": 1}, "structure": {"cell": {"a": 4.44}, "sites": [["Si", "4a", 0, 0, 0], ["N", "8c", 0.4043, 0.4043, 0.4043]], "relaxed_in": "r²SCAN", "starting_structure": "a calculated one from the Open Quantum Materials Database"}, "ground_state": {"method": "r²SCAN", "program": "our DFT code", "energy_above_hull_meV_per_atom": 375, "magnetic_order": "none"}, "repeats": [{"of": "the phonons' Boltzmann equation", "report": ["Lattice thermal conductivity at 600 K: 88.5 W/(m K), as a mean over directions. phono3py solved the phonons' Boltzmann equation with three-phonon and isotope scattering, and FourPhonon's rates of four-phonon scattering. The force constants were fitted to the forces of VASP's r²SCAN in 62 randomly displaced supercells, with Born charges found by perturbation theory in our DFT code with r²SCAN. VASP repeated the displaced supercells, on our DFT code's structure, and its restoring forces differ by 0.3%. The whole fit was made again, to its forces alone.", "The heat capacity is 4.56 MJ/(m³ K). In displacements as large as classical thermal motion's, the cubic forces are 11% of the harmonic ones. The strongest bonds set that figure, which says little of a loosely held atom. Over all the modes, most of which carry little heat, the phonons' widths are on average 0.5% of their frequencies. Four-phonon collisions make 8% of the scattering of those that carry the heat.", "Half of the heat is carried by phonons below 312 cm⁻¹, and nine tenths below 597, in a spectrum that reaches 1017 and whose widest gap runs from 906 to 991. Half is carried by free paths of over 41 nm, in modes that hold 2.6% of the heat capacity. Half is carried by phonons that are faster than 8.1 km/s, and half by those that live longer than 5.3 ps. These medians follow whichever modes still carry the heat, so more scattering can raise them.", "It would be 11% higher without four-phonon scattering, 4% higher with one isotope of each element, and 2% lower by relaxation times, which treat every collision as resisting the flow. Tunnelling between modes gives 1% of it, or 1.3 W/(m K), which is left out of the shares of the heat above. Our own correction for the longest sound waves, which phono3py's mesh samples poorly, gives 10% of it. In grains of 100 nm, whose walls scatter every phonon, it is 53.4 W/(m K), or 60% as much.", "Any Born charges are our DFT code's, and the same programs solved the Boltzmann equation for both."], "run_times": {"this_calculation": ["phono3py and FourPhonon, phonon Boltzmann transport with three-phonon scattering and randomly sampled four-phonon processes, after a fit of force constants to given forces (12 atoms, 729 three-phonon q-points): 2.0 min on 16 vCPUs (AMD EPYC)."]}}], "notes_on_the_results": {"notes": ["The conductivity would be 10% higher without four-phonon scattering, and 2% lower in the relaxation-time approximation.", "Our own correction for the longest sound waves, which phono3py's mesh samples poorly, gives 10% of the conductivity.", "A separate calculation of its harmonic spectrum, by frozen waves, found no imaginary mode at its own wavevectors."]}, "run_times": {"this_property": ["Our DFT code, r²SCAN single point, 56 runs: from 4 s (36 atoms, 2×2×2 k-mesh) to 14 s (60 atoms, 9 k-points) on 4 vCPUs (AMD EPYC), summing to 8.3 min.", "Our DFT code, r²SCAN single point, 10 runs (60 atoms): from 6 s (12 k-points) to 10 s (16 k-points) on 16 vCPUs (AMD EPYC), summing to 72 s.", "Our DFT code, r²SCAN DFPT permittivity and Born charges with their ground state (12 atoms, 5×5×5 k-mesh, 5×5×5 k-mesh for the density and further k-points of its own for the field's response): 10 s on 4 vCPUs (AMD EPYC).", "phono3py and FourPhonon, phonon Boltzmann transport with three-phonon scattering and randomly sampled four-phonon processes, after a fit of force constants to given forces (12 atoms, 729 three-phonon q-points): 2.1 min on 16 vCPUs (AMD EPYC)."]}}